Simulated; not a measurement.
{"material": "amorphous SiO₂/largely crystalline HfO₂ with an oxide layer of 50% Sc and 50% Zr", "family": "dipole layers between amorphous silica and largely crystalline hafnia", "design": {"dopant": "Sc", "codopant": "Zr", "share": 50}, "added_cations_1e14_per_cm2": {"Sc": 3.63, "Zr": 3.63}, "method": "Learned potentials made this structure. NEP89 quenched the two films, and PET-MAD relaxed them, and then, with every mass set to 25 u, melted the middle of the stack at 5000 K, held it at 3200 K for 4.5 ps, cooled it to 1400 K in 9 ps and then to 100 K, and relaxed it. r²SCAN at 500 eV (PAW, Γ point, dipole correction) then relaxed it for up to 12 steps, towards 0.12 eV/Å. Atoms tagged 0 stayed where the potentials put them, and those tagged 2 moved as one body. The undoped stacks' and crystalline oxides' values were calculated beforehand in the DFT code, with the same PAW files. A threshold shift is the vacuum step of a blank, which is the same stack with a layer of HfO₂, less this stack's.", "check_against_measurements": "This method missed its check: for six elements, differences between mean shifts were 0.32 V off, where 0.25 was allowed and predicting no change gives 0.44. That supports a large change's direction, and not its size. The other quantities are unchecked. Measured with Sc alone, in other stacks: −0.05 V for a whole film of its oxide, with fixed charge taken out (Adachi et al., ECS Transactions 11(4), 157, 2007). No measured shift was compared for Zr.", "limits": "There is no silicon channel, gate metal or fixed charge, and the layer was put at the interface by hand. The potentials have no explicit long-range electrostatics. PET-MAD's energies favour large dipoles more than r²SCAN's do, so it probably exaggerates differences between layers. The slab's free faces can set its gap. The melt's height is fixed by an assumed volume for each oxide, which the added thickness mostly repeats.", "note": "This is one small glass. Its step scatters from glass to glass by 0.6 to 1.2 V, depending on the layer, so only the mean of many is a prediction. A state's shares are as the DFT code divides it among the atoms, and another division would give other shares.", "zero_of_the_shifts": "The blank only adds HfO₂ to HfO₂, which should shift nothing, yet its vacuum step lies 0.26 ± 0.05 V from that of the stack with no layer, for an unknown cause. So the zero of these shifts is unsure by about that much, and those from the blank were mostly more negative than the measured ones. This layer's mean shift is negative from the blank and positive from the stack with no layer, so the calculation doesn't show which way it moves a threshold.", "threshold_shift_of_all_cells_V": {"mean": -0.01, "standard_error": 0.059, "cells": 127, "mean_from_the_stack_with_no_layer": 0.251}, "r2SCAN": {"vacuum_step_hafnia_less_silica_eV": -2.176, "slab_gap_eV": 4.18, "highest_filled_state_shares": {"O": 0.93, "Si": 0.01, "Hf": 0.02, "Zr": 0.01, "Sc": 0.04}, "lowest_empty_state_shares": {"O": 0.48, "Si": 0.0, "Hf": 0.52, "Zr": 0.0, "Sc": 0.0}, "threshold_shift_V": 0.399, "largest_force_left_eV_per_angstrom": 0.112, "dopants": {"Sc": {"effective_coordination_number": 5.24, "oxygen_bond_angstrom": 2.08, "share_of_its_oxygens_on_Si": 0.32, "share_of_its_oxygens_on_Hf": 0.79}, "Zr": {"effective_coordination_number": 5.54, "oxygen_bond_angstrom": 2.092, "share_of_its_oxygens_on_Si": 0.37, "share_of_its_oxygens_on_Hf": 0.63}}, "Si_O_Si_bridges": 39, "oxygens_on_one_Si": 18, "O_O_bonds": 0}, "structure_from_the_learned_potentials": {"cell_angstrom": [10.5, 10.5, 30.0], "elements": "O O Si O Si Si Si O O O O Si O O O O O O O Si O Si O Si O Si Si O O Si O Si O O O O O Si O O Si O Si Si O O Si O O O O Si Si O O O Si O Si O O O O O O O O Si O Si Si O O O O O Hf O O Hf Hf Hf O O Hf O O O O O Hf O O Hf Hf Hf Hf O O O O O Hf O Hf O O O Hf O O O O O O O Hf Hf Hf Hf Hf O Hf Hf O O O O O O Hf O O Hf O O O Hf O O Hf O O O Zr O O O O Sc Sc O Sc O O O O O O Zr O O O Zr Sc Zr", "tags": "1010111001001001011010101001001001000011101110100000010011100111011000101121211111112112222112121211112112212112222211111121211111112111122111111111111111111111111111", "positions_angstrom": [[3.59, 1.34, 10.298], [4.858, 1.587, 7.938], [4.974, 6.861, 9.839], [4.294, 5.002, 7.016], [10.207, 1.135, 10.876], [0.919, 4.367, 11.782], [1.172, 7.144, 16.208], [9.667, 4.363, 6.421], [8.791, 8.791, 8.564], [10.051, 4.558, 10.881], [9.619, 6.216, 8.084], [8.195, 3.984, 7.042], [4.308, 5.818, 10.871], [8.882, 0.385, 5.469], [7.023, 5.058, 6.685], [10.16, 2.329, 9.786], [2.601, 3.229, 6.205], [1.206, 0.56, 11.06], [7.877, 3.081, 11.011], [2.325, 1.642, 6.306], [0.31, 5.974, 15.458], [7.65, 1.052, 6.315], [3.126, 1.152, 12.774], [9.894, 7.629, 8.82], [0.982, 3.62, 16.121], [5.708, 5.776, 7.273], [1.197, 8.036, 6.545], [8.72, 6.868, 12.728], [0.794, 8.129, 8.142], [0.125, 5.529, 6.99], [5.305, 10.044, 12.705], [8.999, 10.402, 8.57], [2.305, 1.253, 7.909], [3.419, 7.378, 12.863], [0.942, 1.291, 5.563], [7.701, 0.554, 7.867], [5.988, 5.991, 8.861], [3.509, 1.893, 8.815], [7.707, 9.032, 11.753], [5.566, 8.068, 10.763], [3.268, 5.958, 12.101], [0.524, 9.231, 5.692], [6.157, 8.757, 12.121], [4.603, 0.866, 13.399], [3.684, 4.015, 15.895], [8.339, 3.732, 8.638], [0.516, 2.072, 16.301], [3.242, 3.494, 8.825], [4.696, 9.592, 7.381], [5.389, 7.23, 6.612], [7.774, 2.646, 6.262], [4.857, 0.524, 6.68], [4.173, 8.086, 7.289], [0.753, 4.216, 13.37], [3.883, 7.493, 8.783], [3.593, 0.827, 5.697], [9.09, 3.519, 10.05], [4.228, 8.84, 16.02], [9.128, 8.164, 11.846], [1.544, 5.079, 7.65], [6.196, 0.616, 5.782], [10.081, 9.152, 12.727], [1.792, 5.711, 11.494], [9.844, 7.618, 10.467], [0.556, 6.672, 5.924], [9.212, 0.095, 10.16], [1.827, 3.066, 11.335], [10.387, 0.167, 6.049], [2.803, 8.039, 6.428], [2.924, 4.26, 7.42], [2.427, 1.573, 11.404], [10.269, 0.291, 7.66], [5.058, 2.608, 21.236], [8.483, 0.829, 21.759], [6.111, 4.386, 22.707], [2.61, 6.715, 15.502], [1.836, 6.132, 23.684], [5.142, 6.124, 21.175], [6.598, 3.02, 15.51], [2.026, 6.135, 19.526], [7.403, 6.162, 17.8], [7.62, 1.337, 16.009], [3.592, 2.236, 18.019], [8.464, 7.868, 21.748], [9.521, 0.884, 23.461], [6.072, 7.628, 17.893], [3.53, 6.046, 18.075], [6.109, 0.886, 22.714], [8.307, 2.634, 23.808], [3.166, 7.884, 23.645], [6.999, 6.138, 22.089], [8.719, 8.172, 17.934], [0.701, 4.617, 19.697], [1.836, 9.63, 23.687], [4.12, 7.863, 21.831], [7.0, 2.635, 22.089], [1.916, 2.542, 19.448], [8.305, 6.128, 23.804], [8.185, 6.193, 19.791], [0.673, 7.641, 20.267], [7.938, 1.116, 14.008], [2.61, 0.827, 20.158], [9.523, 4.384, 23.449], [4.882, 9.877, 18.556], [9.503, 4.52, 15.859], [3.162, 0.882, 23.635], [0.084, 2.626, 22.745], [4.245, 0.947, 14.979], [6.999, 9.636, 22.092], [8.519, 4.471, 21.699], [2.639, 6.079, 21.746], [8.305, 9.63, 23.814], [0.084, 6.132, 22.748], [0.083, 9.63, 22.757], [6.109, 7.886, 22.716], [0.796, 4.379, 24.521], [4.069, 4.364, 21.783], [4.047, 0.896, 21.8], [9.818, 0.177, 13.924], [9.247, 4.149, 19.766], [4.274, 4.211, 17.827], [10.332, 9.893, 19.391], [9.521, 7.884, 23.457], [9.261, 8.036, 19.871], [3.164, 4.386, 23.633], [2.576, 9.515, 21.83], [6.131, 4.683, 18.062], [2.448, 9.583, 17.922], [6.081, 0.322, 16.665], [3.248, 7.898, 19.894], [4.347, 7.442, 14.63], [5.036, 9.649, 21.324], [0.796, 0.884, 24.531], [8.905, 0.951, 19.756], [5.498, 5.876, 15.092], [8.889, 10.116, 15.635], [10.348, 2.322, 19.882], [1.835, 2.631, 23.682], [0.795, 7.878, 24.529], [7.668, 9.604, 20.076], [1.846, 9.448, 19.8], [3.231, 4.213, 19.727], [7.748, 2.646, 20.078], [2.564, 2.736, 21.781], [7.399, 6.052, 13.935], [1.131, 6.909, 17.813], [8.956, 4.617, 17.843], [3.523, 4.824, 13.292], [9.387, 2.431, 16.246], [6.777, 9.538, 18.12], [10.048, 9.588, 17.137], [0.623, 8.597, 15.852], [4.074, 8.049, 17.946], [9.692, 1.578, 12.359], [8.651, 4.23, 14.071], [8.313, 0.582, 17.915], [5.549, 2.178, 13.082], [6.414, 4.574, 13.007], [8.093, 6.085, 15.886], [4.027, 0.374, 16.967], [1.02, 1.54, 17.724], [0.758, 1.018, 15.101], [6.126, 7.738, 13.42], [5.086, 3.836, 14.441], [1.999, 4.778, 14.784], [7.651, 2.84, 12.924]]}, "structure_after_r2SCAN": {"cell_angstrom": [10.5, 10.5, 30.0], "elements": "O O Si O Si Si Si O O O O Si O O O O O O O Si O Si O Si O Si Si O O Si O Si O O O O O Si O O Si O Si Si O O Si O O O O Si Si O O O Si O Si O O O O O O O O Si O Si Si O O O O O Hf O O Hf Hf Hf O O Hf O O O O O Hf O O Hf Hf Hf Hf O O O O O Hf O Hf O O O Hf O O O O O O O Hf Hf Hf Hf Hf O Hf Hf O O O O O O Hf O O Hf O O O Hf O O Hf O O O Zr O O O O Sc Sc O Sc O O O O O O Zr O O O Zr Sc Zr", "tags": "1010111001001001011010101001001001000011101110100000010011100111011000101121211111112112222112121211112112212112222211111121211111112111122111111111111111111111111111", "positions_angstrom": [[3.594, 1.301, 10.287], [4.858, 1.587, 7.938], [4.94, 6.8, 9.827], [4.294, 5.002, 7.016], [10.216, 1.044, 10.847], [0.884, 4.192, 11.824], [1.23, 6.739, 16.292], [9.667, 4.363, 6.421], [8.791, 8.791, 8.564], [10.004, 4.395, 10.952], [9.619, 6.216, 8.084], [8.195, 3.984, 7.042], [4.265, 5.732, 10.833], [8.882, 0.385, 5.469], [7.023, 5.058, 6.685], [10.187, 2.248, 9.759], [2.601, 3.229, 6.205], [1.193, 0.408, 10.986], [7.865, 2.839, 10.94], [2.325, 1.642, 6.306], [0.38, 5.529, 15.614], [7.65, 1.052, 6.315], [3.1, 0.857, 12.739], [9.894, 7.629, 8.82], [1.035, 3.127, 16.033], [5.708, 5.776, 7.273], [1.197, 8.036, 6.545], [8.763, 6.578, 12.694], [0.794, 8.129, 8.142], [0.125, 5.529, 6.99], [5.33, 9.78, 12.718], [8.999, 10.402, 8.57], [2.305, 1.253, 7.909], [3.369, 7.238, 12.849], [0.942, 1.291, 5.563], [7.701, 0.554, 7.867], [5.988, 5.991, 8.861], [3.509, 1.893, 8.815], [7.754, 8.804, 11.835], [5.593, 7.95, 10.759], [3.239, 5.82, 12.08], [0.524, 9.231, 5.692], [6.192, 8.515, 12.15], [4.562, 0.559, 13.389], [3.729, 3.601, 15.842], [8.339, 3.732, 8.638], [0.565, 1.588, 16.203], [3.242, 3.494, 8.825], [4.696, 9.592, 7.381], [5.389, 7.23, 6.612], [7.774, 2.646, 6.262], [4.857, 0.524, 6.68], [4.173, 8.086, 7.289], [0.744, 4.055, 13.415], [3.883, 7.493, 8.783], [3.593, 0.827, 5.697], [9.073, 3.401, 10.034], [4.381, 8.377, 15.98], [9.155, 7.909, 11.86], [1.544, 5.079, 7.65], [6.196, 0.616, 5.782], [10.154, 8.86, 12.711], [1.769, 5.515, 11.502], [9.838, 7.491, 10.444], [0.556, 6.672, 5.924], [9.153, 0.06, 10.168], [1.798, 2.88, 11.422], [10.387, 0.167, 6.049], [2.803, 8.039, 6.428], [2.924, 4.26, 7.42], [2.42, 1.39, 11.393], [10.269, 0.291, 7.66], [5.159, 1.956, 21.158], [8.589, 0.198, 21.68], [6.217, 3.741, 22.624], [2.674, 6.349, 15.578], [1.942, 5.487, 23.601], [5.24, 5.481, 21.105], [6.603, 2.637, 15.479], [2.097, 5.548, 19.53], [7.453, 5.613, 17.73], [7.606, 0.912, 15.936], [3.604, 1.696, 17.94], [8.565, 7.243, 21.665], [9.627, 0.238, 23.379], [6.117, 7.067, 17.87], [3.551, 5.454, 18.054], [6.215, 0.24, 22.631], [8.413, 1.988, 23.725], [3.272, 7.239, 23.562], [7.105, 5.493, 22.006], [8.749, 7.604, 17.856], [0.76, 4.036, 19.576], [1.942, 8.984, 23.604], [4.228, 7.229, 21.756], [7.105, 1.989, 22.006], [1.989, 1.944, 19.367], [8.411, 5.482, 23.721], [8.263, 5.592, 19.714], [0.737, 7.059, 20.314], [7.876, 0.771, 13.932], [2.666, 0.218, 20.072], [9.629, 3.739, 23.366], [4.944, 9.306, 18.526], [9.554, 4.04, 15.756], [3.268, 0.236, 23.552], [0.19, 1.98, 22.662], [4.222, 0.5, 14.964], [7.105, 8.99, 22.009], [8.63, 3.844, 21.609], [2.737, 5.449, 21.673], [8.41, 8.984, 23.732], [0.19, 5.486, 22.665], [0.189, 8.984, 22.674], [6.214, 7.24, 22.633], [0.902, 3.734, 24.438], [4.178, 3.712, 21.709], [4.134, 0.243, 21.714], [9.784, -0.114, 13.834], [9.31, 3.55, 19.653], [4.325, 3.658, 17.787], [10.409, 9.295, 19.284], [9.627, 7.239, 23.374], [9.352, 7.44, 19.782], [3.27, 3.74, 23.55], [2.687, 8.906, 21.755], [6.173, 4.142, 18.026], [2.564, 9.038, 17.858], [6.113, -0.105, 16.68], [3.338, 7.31, 19.833], [4.368, 7.038, 14.56], [5.148, 9.003, 21.251], [0.902, 0.239, 24.448], [8.998, 0.351, 19.68], [5.598, 5.533, 15.086], [8.854, 9.687, 15.496], [10.426, 1.732, 19.805], [1.941, 1.985, 23.599], [0.901, 7.233, 24.446], [7.763, 8.997, 19.995], [1.923, 8.837, 19.708], [3.311, 3.603, 19.698], [7.829, 2.029, 20.005], [2.671, 2.088, 21.718], [7.458, 5.717, 13.888], [1.222, 6.531, 17.902], [8.991, 4.044, 17.744], [3.575, 4.735, 13.317], [9.427, 1.934, 16.116], [6.806, 8.995, 18.057], [9.957, 9.112, 17.041], [0.654, 8.158, 15.875], [4.133, 7.474, 17.878], [9.698, 1.399, 12.357], [8.663, 3.837, 13.979], [8.38, 0.048, 17.833], [5.482, 1.895, 13.083], [6.443, 4.268, 12.952], [8.162, 5.609, 15.829], [4.066, -0.169, 16.92], [1.046, 1.007, 17.616], [0.798, 0.569, 14.975], [6.14, 7.406, 13.374], [5.141, 3.55, 14.412], [2.05, 4.439, 14.823], [7.631, 2.503, 12.836]]}, "run_times": ["melt and quench of 2 cells with the learned potential PET-MAD, 64 runs (166 atoms): 2,042 to 5,586 s each on 4 vCPUs (AMD EPYC, Intel Xeon).", "r²SCAN relaxation, 128 runs (166 atoms): 121 to 901 s each on 16 vCPUs (AMD EPYC, Intel Xeon).", "HSE06 single point, 4 runs (166 atoms): 577 to 1,641 s each on 16 vCPUs (AMD EPYC, Intel Xeon)."]}